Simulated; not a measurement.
{"material": "amorphous SiO₂/largely crystalline HfO₂ with an oxide layer of 75% Lu and 25% Ba", "family": "dipole layers between amorphous silica and largely crystalline hafnia", "design": {"dopant": "Lu", "codopant": "Ba", "share": 25}, "added_cations_1e14_per_cm2": {"Ba": 1.81, "Lu": 5.44}, "method": "Learned potentials made this structure. NEP89 quenched the two films, and PET-MAD relaxed them, and then, with every mass set to 25 u, melted the middle of the stack at 5000 K, held it at 3200 K for 4.5 ps, cooled it to 1400 K in 9 ps and then to 100 K, and relaxed it. r²SCAN at 500 eV (PAW, Γ point, dipole correction) then relaxed it for up to 12 steps, towards 0.12 eV/Å. Atoms tagged 0 stayed where the potentials put them, and those tagged 2 moved as one body. The undoped stacks' and crystalline oxides' values were calculated beforehand in the DFT code, with the same PAW files. A threshold shift is the vacuum step of a blank, which is the same stack with a layer of HfO₂, less this stack's.", "check_against_measurements": "This method missed its check: for six elements, differences between mean shifts were 0.32 V off, where 0.25 was allowed and predicting no change gives 0.44. That supports a large change's direction, and not its size. The other quantities are unchecked. No measured shift was compared for Ba. No measured shift was compared for Lu.", "limits": "There is no silicon channel, gate metal or fixed charge, and the layer was put at the interface by hand. The potentials have no explicit long-range electrostatics. PET-MAD's energies favour large dipoles more than r²SCAN's do, so it probably exaggerates differences between layers. The slab's free faces can set its gap. The melt's height is fixed by an assumed volume for each oxide, which the added thickness mostly repeats.", "note": "This is one small glass. Its step scatters from glass to glass by 0.6 to 1.2 V, depending on the layer, so only the mean of many is a prediction. A state's shares are as the DFT code divides it among the atoms, and another division would give other shares.", "zero_of_the_shifts": "The blank only adds HfO₂ to HfO₂, which should shift nothing, yet its vacuum step lies 0.26 ± 0.05 V from that of the stack with no layer, for an unknown cause. So the zero of these shifts is unsure by about that much, and those from the blank were mostly more negative than the measured ones.", "threshold_shift_of_all_cells_V": {"mean": -0.548, "standard_error": 0.073, "cells": 128, "mean_from_the_stack_with_no_layer": -0.284}, "r2SCAN": {"vacuum_step_hafnia_less_silica_eV": -0.625, "slab_gap_eV": 4.355, "highest_filled_state_shares": {"O": 0.9, "Si": 0.0, "Hf": 0.04, "Lu": 0.06, "Ba": 0.0}, "lowest_empty_state_shares": {"O": 0.61, "Si": 0.07, "Hf": 0.17, "Lu": 0.09, "Ba": 0.07}, "threshold_shift_V": -1.761, "largest_force_left_eV_per_angstrom": 0.113, "dopants": {"Ba": {"effective_coordination_number": 5.72, "oxygen_bond_angstrom": 2.818, "share_of_its_oxygens_on_Si": 0.55, "share_of_its_oxygens_on_Hf": 0.45}, "Lu": {"effective_coordination_number": 5.58, "oxygen_bond_angstrom": 2.212, "share_of_its_oxygens_on_Si": 0.42, "share_of_its_oxygens_on_Hf": 0.58}}, "Si_O_Si_bridges": 42, "oxygens_on_one_Si": 12, "O_O_bonds": 0}, "structure_from_the_learned_potentials": {"cell_angstrom": [10.5, 10.5, 29.0], "elements": "O Si Si Si O O O Si O O O Si Si O Si O Si Si Si O Si O O Si O O O Si Si O O O O O Si O O Si O O Si O O O O Si O O Si O O O O Si O Si O O O Si Si O O Si O O O O O O O O Hf O O Hf O O O O Hf O O Hf Hf O Hf O O O Hf O Hf O O O O O Hf O Hf O O O Hf O O Hf O O Hf Hf O O Hf O O O O Hf Hf O O O O Hf O Hf O O Hf O O O Hf O O O Hf O Hf O O Hf O O Lu Lu Ba Lu O Ba O O O Lu Lu O O O O O Lu", "tags": "1110001111100100011011100101100111000101100000110010101100000111001000012121221112122112221111122121211122121111212222112211112222121122222211211111111111111111111", "positions_angstrom": [[2.683, 9.636, 15.768], [4.326, 4.091, 11.396], [6.442, 7.291, 9.053], [1.159, 3.825, 5.884], [6.919, 7.622, 5.9], [6.469, 1.469, 6.121], [10.377, 4.238, 9.87], [9.935, 4.305, 11.447], [1.521, 1.735, 20.276], [7.512, 1.544, 13.596], [1.765, 9.354, 10.248], [8.874, 3.632, 6.21], [10.361, 4.846, 8.385], [3.995, 9.889, 11.236], [3.841, 4.795, 5.688], [1.033, 4.197, 7.471], [7.846, 0.888, 6.799], [7.144, 1.376, 9.758], [4.781, 9.864, 9.763], [4.77, 3.497, 5.289], [7.125, 4.54, 10.611], [7.838, 0.737, 11.061], [2.053, 9.711, 12.908], [8.081, 8.376, 6.784], [1.217, 0.791, 8.121], [7.265, 3.036, 9.893], [1.856, 8.238, 7.302], [2.599, 9.022, 11.575], [0.775, 10.295, 9.347], [8.982, 2.022, 6.503], [10.392, 9.069, 8.754], [5.881, 4.475, 11.601], [2.297, 6.37, 14.381], [2.775, 7.463, 11.849], [2.26, 1.358, 7.018], [3.602, 4.779, 7.287], [3.718, 9.927, 8.512], [7.975, 0.333, 12.643], [2.317, 4.683, 5.096], [4.04, 2.634, 11.912], [3.778, 0.377, 15.638], [7.567, 8.204, 8.343], [1.594, 2.268, 5.87], [10.159, 4.002, 5.258], [4.715, 6.122, 5.366], [6.066, 3.047, 6.172], [3.57, 5.152, 12.374], [5.555, 8.426, 9.838], [0.318, 7.854, 7.777], [0.245, 6.421, 8.551], [0.145, 0.807, 10.43], [8.157, 9.908, 6.243], [1.335, 1.661, 12.833], [4.162, 3.597, 8.23], [9.68, 0.266, 12.833], [3.344, 6.581, 13.139], [7.372, 3.883, 5.648], [3.384, 2.216, 7.831], [7.768, 0.681, 8.384], [3.17, 9.232, 7.135], [5.41, 7.195, 6.376], [4.038, 4.097, 9.766], [6.98, 5.987, 9.831], [0.035, 1.378, 11.933], [5.585, 6.609, 7.891], [2.811, 0.039, 6.242], [5.619, 0.75, 9.752], [9.612, 7.793, 6.657], [8.996, 4.578, 7.532], [4.389, 8.449, 6.444], [5.712, 3.369, 7.744], [4.541, 7.403, 13.898], [4.172, 10.474, 23.476], [1.676, 0.093, 18.206], [5.644, 10.475, 22.091], [2.91, 0.233, 19.797], [2.879, 8.731, 23.848], [8.164, 6.973, 21.896], [3.719, 4.94, 18.885], [7.746, 10.23, 15.53], [5.749, 1.47, 18.399], [8.168, 3.474, 21.898], [2.015, 8.707, 20.186], [4.172, 3.474, 23.478], [6.756, 5.227, 22.382], [2.221, 7.3, 17.843], [2.481, 3.475, 19.572], [5.639, 6.975, 22.088], [0.073, 1.724, 23.899], [0.072, 8.725, 23.901], [8.395, 10.358, 19.732], [7.01, 5.371, 20.319], [8.876, 8.869, 16.368], [9.338, 1.881, 19.31], [1.597, 5.252, 20.272], [2.919, 10.475, 21.89], [5.32, 8.723, 23.904], [7.084, 8.664, 20.225], [9.424, 3.474, 23.479], [5.158, 8.401, 16.554], [1.506, 5.229, 22.377], [6.996, 1.493, 20.23], [1.396, 3.169, 17.928], [9.499, 7.38, 17.764], [1.509, 1.726, 22.375], [0.388, 6.977, 22.086], [7.958, 7.397, 15.279], [6.759, 1.724, 22.384], [9.613, 8.651, 20.063], [4.52, 0.92, 16.91], [5.781, 8.669, 18.452], [5.672, 5.373, 18.618], [5.644, 3.475, 22.091], [10.259, 1.462, 15.942], [1.508, 8.727, 22.374], [0.393, 10.476, 22.085], [0.07, 5.226, 23.901], [5.317, 5.226, 23.904], [4.744, 7.184, 19.377], [8.007, 3.442, 19.764], [9.422, 6.975, 23.478], [8.17, 10.468, 21.898], [4.678, 10.101, 19.268], [7.056, 10.246, 18.216], [7.085, 2.12, 16.985], [0.287, 1.527, 17.956], [2.917, 3.477, 21.894], [9.427, 10.472, 23.477], [8.13, 5.227, 23.852], [8.133, 1.727, 23.853], [8.438, 6.973, 19.663], [2.877, 5.23, 23.848], [3.926, 2.031, 19.383], [8.814, 4.927, 18.685], [6.757, 8.725, 22.381], [2.912, 6.984, 21.892], [0.391, 3.477, 22.086], [2.88, 1.727, 23.847], [4.169, 6.976, 23.476], [5.32, 1.724, 23.904], [2.844, 6.768, 19.685], [4.771, 0.002, 14.378], [8.13, 8.724, 23.854], [8.216, 1.935, 15.468], [9.736, 2.764, 11.912], [0.284, 5.158, 12.474], [8.112, 5.547, 16.586], [3.501, 0.997, 12.887], [9.626, 7.451, 13.1], [0.613, 8.671, 18.509], [7.061, 7.04, 18.21], [1.082, 3.888, 14.644], [9.627, 10.162, 17.937], [2.772, 1.485, 14.927], [8.431, 4.92, 11.482], [3.255, 7.615, 15.945], [0.98, 0.093, 14.629], [6.073, 5.192, 16.749], [6.187, 3.445, 18.937], [7.444, 9.333, 12.867], [8.88, 3.876, 15.442], [10.446, 8.849, 15.233], [6.191, 8.813, 14.582]]}, "structure_after_r2SCAN": {"cell_angstrom": [10.5, 10.5, 29.0], "elements": "O Si Si Si O O O Si O O O Si Si O Si O Si Si Si O Si O O Si O O O Si Si O O O O O Si O O Si O O Si O O O O Si O O Si O O O O Si O Si O O O Si Si O O Si O O O O O O O O Hf O O Hf O O O O Hf O O Hf Hf O Hf O O O Hf O Hf O O O O O Hf O Hf O O O Hf O O Hf O O Hf Hf O O Hf O O O O Hf Hf O O O O Hf O Hf O O Hf O O O Hf O O O Hf O Hf O O Hf O O Lu Lu Ba Lu O Ba O O O Lu Lu O O O O O Lu", "tags": "1110001111100100011011100101100111000101100000110010101100000111001000012121221112122112221111122121211122121111212222112211112222121122222211211111111111111111111", "positions_angstrom": [[2.76, 9.307, 15.586], [4.349, 3.953, 11.36], [6.463, 7.26, 9.053], [1.159, 3.825, 5.884], [6.919, 7.622, 5.9], [6.469, 1.469, 6.121], [10.356, 4.208, 9.856], [9.924, 4.183, 11.443], [1.498, 1.055, 19.946], [7.502, 1.356, 13.586], [1.805, 9.256, 10.131], [8.874, 3.632, 6.21], [10.361, 4.846, 8.385], [3.977, 9.773, 11.197], [3.841, 4.795, 5.688], [1.033, 4.197, 7.471], [7.846, 0.888, 6.799], [7.14, 1.335, 9.77], [4.791, 9.812, 9.75], [4.77, 3.497, 5.289], [7.123, 4.504, 10.607], [7.865, 0.667, 11.032], [1.967, 9.53, 12.773], [8.081, 8.376, 6.784], [1.217, 0.791, 8.121], [7.228, 2.992, 9.906], [1.856, 8.238, 7.302], [2.589, 8.869, 11.469], [0.808, 10.266, 9.328], [8.982, 2.022, 6.503], [10.392, 9.069, 8.754], [5.852, 4.509, 11.569], [2.182, 6.231, 14.18], [2.753, 7.291, 11.66], [2.26, 1.358, 7.018], [3.602, 4.779, 7.287], [3.718, 9.927, 8.512], [7.975, 0.185, 12.599], [2.317, 4.683, 5.096], [4.219, 2.453, 11.811], [3.841, 0.039, 15.402], [7.567, 8.204, 8.343], [1.594, 2.268, 5.87], [10.159, 4.002, 5.258], [4.715, 6.122, 5.366], [6.066, 3.047, 6.172], [3.438, 4.911, 12.282], [5.561, 8.376, 9.835], [0.318, 7.854, 7.777], [0.245, 6.421, 8.551], [0.203, 0.736, 10.438], [8.157, 9.908, 6.243], [1.329, 1.565, 12.821], [4.162, 3.597, 8.23], [9.682, 0.138, 12.806], [3.248, 6.373, 12.957], [7.372, 3.883, 5.648], [3.384, 2.216, 7.831], [7.768, 0.681, 8.384], [3.17, 9.232, 7.135], [5.41, 7.195, 6.376], [4.018, 4.05, 9.754], [7.032, 5.947, 9.796], [0.022, 1.278, 11.94], [5.585, 6.609, 7.891], [2.811, 0.039, 6.242], [5.626, 0.69, 9.751], [9.612, 7.793, 6.657], [8.996, 4.578, 7.532], [4.389, 8.449, 6.444], [5.712, 3.369, 7.744], [4.508, 7.106, 13.679], [4.139, 9.778, 23.179], [1.686, -0.549, 17.926], [5.612, 9.78, 21.794], [2.894, -0.462, 19.519], [2.847, 8.036, 23.551], [8.132, 6.278, 21.6], [3.652, 4.311, 18.523], [7.699, 9.946, 15.343], [5.747, 0.836, 18.253], [8.135, 2.779, 21.601], [1.976, 8.03, 19.881], [4.14, 2.779, 23.182], [6.724, 4.532, 22.086], [2.178, 6.689, 17.529], [2.524, 2.839, 19.322], [5.607, 6.28, 21.792], [0.04, 1.029, 23.602], [0.04, 8.03, 23.605], [8.403, 9.703, 19.506], [6.973, 4.692, 20.008], [8.742, 8.544, 16.204], [9.384, 1.201, 19.342], [1.584, 4.579, 19.987], [2.886, 9.78, 21.594], [5.287, 8.028, 23.607], [7.048, 7.989, 19.957], [9.391, 2.779, 23.182], [5.205, 7.935, 16.287], [1.473, 4.534, 22.08], [6.956, 0.78, 19.962], [1.393, 2.582, 17.716], [9.386, 6.844, 17.421], [1.477, 1.031, 22.079], [0.356, 6.282, 21.789], [7.886, 7.095, 15.016], [6.727, 1.029, 22.087], [9.595, 7.959, 19.787], [4.777, 0.548, 16.563], [5.789, 8.008, 18.205], [5.622, 4.71, 18.318], [5.611, 2.78, 21.795], [10.242, 1.073, 15.878], [1.476, 8.032, 22.078], [0.36, 9.781, 21.788], [0.038, 4.531, 23.605], [5.285, 4.53, 23.608], [4.682, 6.538, 19.077], [7.968, 2.767, 19.32], [9.389, 6.28, 23.182], [8.137, 9.773, 21.602], [4.674, 9.488, 18.915], [7.13, 9.515, 17.908], [7.603, 1.676, 17.336], [0.307, 0.937, 17.955], [2.884, 2.782, 21.598], [9.394, 9.777, 23.181], [8.098, 4.532, 23.556], [8.1, 1.032, 23.557], [8.396, 6.295, 19.407], [2.844, 4.535, 23.551], [3.91, 1.334, 19.157], [8.83, 4.344, 18.415], [6.725, 8.03, 22.085], [2.88, 6.289, 21.596], [0.359, 2.782, 21.79], [2.848, 1.032, 23.55], [4.136, 6.281, 23.18], [5.288, 1.029, 23.608], [2.793, 6.112, 19.376], [4.744, -0.322, 14.082], [8.098, 8.029, 23.558], [8.284, 1.6, 15.479], [9.694, 2.639, 11.853], [0.291, 4.982, 12.489], [8.083, 5.199, 16.305], [3.449, 0.876, 12.767], [9.69, 7.282, 12.949], [0.563, 8.03, 18.184], [7.0, 6.359, 17.952], [1.066, 3.622, 14.77], [9.655, 9.638, 17.779], [2.805, 1.189, 14.851], [8.428, 4.834, 11.494], [3.253, 7.279, 15.743], [0.977, -0.204, 14.58], [6.113, 4.49, 16.474], [5.997, 2.803, 18.77], [7.467, 9.162, 12.692], [8.944, 3.494, 15.304], [10.405, 8.568, 15.162], [6.169, 8.487, 14.312]]}, "run_times": ["melt and quench of 2 cells with the learned potential PET-MAD, 64 runs (163 atoms): 1,997 to 6,034 s each on 4 vCPUs (AMD EPYC, Intel Xeon).", "r²SCAN relaxation, 128 runs (163 atoms): 150 to 2,032 s each on 16 vCPUs (AMD EPYC, Intel Xeon).", "HSE06 single point, 4 runs (163 atoms): 460 to 1,134 s each on 16 vCPUs (AMD EPYC, Intel Xeon)."]}